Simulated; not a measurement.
{"property": "capture of carriers at a defect's level", "host": "zinc-blende GaAs", "formula": "GaAs", "space_group": "F-43m", "defect": "Cu on a site of Ga next to Zn on a site of Ga", "symbol": "Cu_Ga–Zn_Ga", "level": "(0/-1)", "series": ["Capture at the levels of Cu_Ga–Zn_Ga in zinc-blende GaAs", "Capture at the (0/-1) level of Cu_Ga in zinc-blende GaAs, alone and with a neighbouring defect", "Capture at the (0/-1) level of Zn_Ga in zinc-blende GaAs, alone and with a neighbouring defect"], "method": "Every value is calculated by DFT, and not measured, in our plane-wave PAW DFT code. Each is under its method's name: the screened hybrid HSE06; DD-r²SCAN, which is r²SCAN with a share of 1/ε∞ = 0.086 of unscreened exact exchange; the middle-range hybrid HISS; or plain r²SCAN, whose gap is too narrow. The cell has 216 sites, on r²SCAN's lattice, with one mean-value k-point and smooth cutoffs centred on 360 eV (HSE06 and HISS) and 450 eV (DD-r²SCAN and r²SCAN). The defect's runs and the band edges take large frozen cores for As. Each charge's start came from a search of many sites, shapes and spins in r²SCAN and HSE06, on an earlier build. HSE06 relaxed those starts. To find two states that a downhill path joins, one charge's structure is then given the other charge and relaxed. Each method relaxed both states at those spins, and followed each along the line through the minima, with closed shells kept unpolarised. Lower electronic states were searched for at both minima's structures, and not at the other points. The points take a looser SCF tolerance than the default, which moved a test's energy by under 0.2 meV. Where the carrier leaves its orbital on the defect, the difference of the two curves is extended as a straight line. Levels have Kumagai and Oba's correction (Phys. Rev. B 89, 195205), and count from that method's own band edges. The ions beyond the cell are added, as a second vibration that a point charge displaces, to the relaxation energies, Huang–Rhys factors, light, barriers and cross-sections. Cross-sections follow Alkauskas, Yan and Van de Walle (Phys. Rev. B 90, 075202), on each method's anharmonic curves. All take HSE06's electron–phonon coupling with the bands within 26 meV of the edge, uncorrected for the cell's charge, and a point charge's Sommerfeld factor at HSE06's harmonic mean mass. That analysis is by our own code. There is no spin–orbit coupling, dispersion term, vibrational entropy or narrowing of the gap by vibrations.", "lab_check": {"result": "This kind missed most of the marks that were set before it was compared with measurements. Only its levels passed. The figures are HSE06's, mostly for Si, Ge and GaN, and no gate oxide or silicon nitride was checked.", "levels": "Passed in HSE06 and DD-r²SCAN, and missed in the other two. 55 of 57 were found, and missed by 0.13 eV on average (10% of the gap), and by up to 0.67. DD-r²SCAN's missed by 0.13, HISS's by 0.18 and r²SCAN's by 0.28. Differences within a host missed by 0.14 eV, which is 90% of their mean size, though those over 0.2 eV had the right sign in 93% of pairs. The only three in oxides (Ga₂O₃ and ZnO) were all about 0.4 eV too shallow (34 to 71% of their depth). HSE06's gaps of GaN and AlN are 8% too narrow, and the other hybrids' 5 to 16% too wide. Oxides' gaps may be further off.", "relaxation_energies": "Missed. 20 were too large by 0.17 eV on average (53% of the measured mean), as an offset and not a factor, and the other hybrids' were larger still. In GaN about 0.07 eV of that comes from how the measured ones are defined. Changes within a host were good to 28%, and those over 0.1 eV had the right sign in 96% of pairs. Ten phonon energies were 37% too low, largely as they leave out the ions beyond the cell.", "light": "Missed. All 16 energies were too low, by 0.45 eV on average (17%; DD-r²SCAN's missed by 12% and HISS's by 11%) and by up to 1.3 in ZnO, though changes over 0.2 eV within a host all had the right sign. Ten widths in GaN were within 11% on average, but their order was unreliable.", "cross_sections": "Missed badly. 30 of 44 got a value. The 16 that release under three times their relaxation energy were off by a median factor of 10, and by up to 10⁵. The other 14 were off by a median factor of about 6,000, and by up to 10¹⁰ or more, nearly all too low, as were all 7 at attractive centres.", "barriers": "Missed. The cross-sections' own had a value for only 11, which missed by 0.02 eV on average, or as much as their size. Of the 16 classical barriers on the curves, 8 were under 0.1 eV, and the rest were 0.12 to 2.3 eV. So a high barrier or a small cross-section here doesn't show that the real capture is slow."}, "known_error": "A random sample, of 69 levels of 25 defects, was repeated in HSE06 in a cell about twice as large, at one k-point. In gaps over 2 eV the levels moved by 0.3% of the gap on average, the relaxation energies by 1.5% of their mean and the barriers by 5% of theirs. In narrower gaps those were 1.3%, 7% and 27%, the last mostly in a few cases. Cross-sections typically moved under twofold, but at worst by over 10⁵ (in Ge). By the later, fuller set of those repeats, about one in nine distances between the minima, and one in seven Huang–Rhys factors, moved by 10% or more. Searching 26 crossings in all coordinates changed their barriers by about 20% of their mean, and lowered 5 by over 0.1 eV. In a small cell, VASP's HSE06 repeated 172 sums of the two relaxation energies to 0.3% of their mean in the wider gaps, and to 0.5% in the narrower. In one more it ended in another electronic state, and was 55% higher. A barrier that rests on an extended curve is rough. Searching 61 defects again, with three times the random moves, found a lower state at 7 of their 183 stable charges (4%).", "definitions": "Q is the mass-weighted distance along the straight line from the higher charge's minimum (x = 0) to the lower's (x = 1). A charge's relaxation energy is its energy at the other's structure above its own minimum. Its phonon energy is from the cell's curvature along Q about that minimum, and its Huang–Rhys factor counts the phonons in its relaxation. A barrier on the curves is the least classical energy at which the two states meet, with the carrier at its band's edge. Tunnelling or a crossing off the line can make a real activation energy far lower, and a repulsive centre's field adds to it. Marcus's is (released − λ)²/4λ, for the mean relaxation energy λ, where the two are within twofold. A capture is inverted if it releases more than the final charge's relaxation energy. Light's energies are vertical ones, between the level and that band's edge. They're given where they lie in the gap and both charges keep the carrier on the defect, and don't show that it glows. A width is at half height, for a Gaussian. It takes one vibration along the line for all those in the cell, and so is narrower than they would give wherever soft and stiff ones both take part. A cross-section is for direct capture by many phonons alone, into one final structure, and is the coefficient over √(3kT/m), with the density-of-states mass. It leaves out capture through excited or hydrogen-like states, other vibrations, Auger capture and light, so a real one can be far larger. The carrier is taken to be in its band, though many oxides trap holes by themselves. A host's atom between the sites, with an empty site beside it, has sometimes just swung aside by about 1 Å, with its bonds whole. A small v is a vacancy.", "notes_with_values_in_HSE06_unless_they_name_another_method": ["Some of these results are doubtful; see the notes after them."], "band_gap_eV": {"HSE06": 1.35, "DD-r²SCAN": 1.35, "HISS": 1.72, "r²SCAN": 0.96}, "level_above_valence_band_eV": {"HSE06": 0.16, "DD-r²SCAN": 0.22, "HISS": 0.12, "r²SCAN": 0.16}, "distance_between_the_minima_u½Å": {"HSE06": 1.3, "DD-r²SCAN": 1.04, "HISS": 1.38, "r²SCAN": 0.92}, "longest_move_of_an_atom_Å": {"HSE06": 0.05, "DD-r²SCAN": 0.04, "HISS": 0.06, "r²SCAN": 0.03}, "part_of_each_relaxation_energy_from_ions_beyond_the_cell_eV": 0.01, "states": [{"charge": 0, "net_spin_μB": 1, "structure_in_HSE06": "One Zn lies on a 4-fold site of Ga, with 4 As at 2.43 to 2.51 Å. One Cu lies on a 4-fold site of Ga, with 4 As at 2.35 to 2.40 Å. Those two atoms are 3.92 Å apart.", "relaxation_is_a_rough_one_from_an_extended_curve_in": "HISS", "relaxation_energy_eV": {"HSE06": 0.04, "DD-r²SCAN": 0.04, "HISS": 0.04, "r²SCAN": 0.03}, "phonon_energy_meV": {"HSE06": 11, "DD-r²SCAN": 13, "HISS": 12, "r²SCAN": 13}, "Huang_Rhys_factor": {"HSE06": 2.7, "DD-r²SCAN": 2.1, "HISS": 3.0, "r²SCAN": 1.7}}, {"charge": -1, "net_spin_μB": 2, "structure_in_HSE06": "One Zn lies on a 4-fold site of Ga, with 4 As at 2.44 to 2.47 Å. One Cu lies on a 4-fold site of Ga, with 4 As at 2.36 to 2.41 Å. Those two atoms are 3.97 Å apart.", "relaxation_energy_eV": {"HSE06": 0.05, "DD-r²SCAN": 0.04, "HISS": 0.06, "r²SCAN": 0.03}, "phonon_energy_meV": {"HSE06": 13, "DD-r²SCAN": 14, "HISS": 14, "r²SCAN": 14}, "Huang_Rhys_factor": {"HSE06": 3.0, "DD-r²SCAN": 2.2, "HISS": 3.5, "r²SCAN": 1.8}}], "electron_capture": {"reaction": "Cu_Ga–Zn_Ga(0) + e⁻ → Cu_Ga–Zn_Ga(-1)", "centre": "neutral", "energy_released_eV": {"HSE06": 1.19, "DD-r²SCAN": 1.13, "HISS": 1.59, "r²SCAN": 0.8}, "barrier_rests_on_an_extended_curve_in": "HSE06 and HISS", "barrier_on_the_curves_eV": {"HSE06": "over 2.5", "DD-r²SCAN": "over 2.5", "HISS": "over 2.5", "r²SCAN": "over 2.5"}, "Marcus's_barrier_eV": {"HSE06": "over 2.5", "DD-r²SCAN": "over 2.5", "HISS": "over 2.5", "r²SCAN": "over 2.5"}, "emitted_light_eV": {"HSE06": 1.15, "DD-r²SCAN": 1.09, "HISS": 1.54, "r²SCAN": 0.76}, "its_width_at_0_K_eV": {"HSE06": 0.07, "DD-r²SCAN": 0.07, "HISS": 0.08, "r²SCAN": 0.07}, "absorbed_light_that_frees_the_carrier_eV": {"HSE06": 1.24, "DD-r²SCAN": 1.17, "r²SCAN": 0.83}, "doubts_on_the_cross_section": "In HSE06 the capture releases over three times its relaxation energy, where one vibration gives far too little, and other routes usually take over. The coupling is that of one of several orbitals of nearly the same energy, so the carrier's own may differ.", "direct_multiphonon_cross_section_at_300_K_cm²": {"HSE06": "under 1e-24", "DD-r²SCAN": "under 1e-24", "HISS": "under 1e-24", "r²SCAN": "under 1e-24"}, "in_HSE06": {"coupling_eV_per_u½Å": 0.0002, "coupling_taken_at": "Cu_Ga–Zn_Ga(-1)", "Sommerfeld_factor_at_300_K": 1.0}}, "hole_capture": {"reaction": "Cu_Ga–Zn_Ga(-1) + h⁺ → Cu_Ga–Zn_Ga(0)", "centre": "attractive", "energy_released_eV": {"HSE06": 0.16, "DD-r²SCAN": 0.22, "HISS": 0.12, "r²SCAN": 0.16}, "barrier_rests_on_an_extended_curve_in": "HSE06, DD-r²SCAN, HISS and r²SCAN", "barrier_on_the_curves_eV": {"HSE06": 0.09, "DD-r²SCAN": 0.25, "HISS": 0.04, "r²SCAN": 0.14}, "Marcus's_barrier_eV": {"HSE06": 0.07, "DD-r²SCAN": 0.22, "HISS": 0.03, "r²SCAN": 0.12}, "emitted_light_eV": {"HSE06": 0.12, "DD-r²SCAN": 0.18, "r²SCAN": 0.13}, "its_width_at_0_K_eV": {"HSE06": 0.07, "DD-r²SCAN": 0.07, "r²SCAN": 0.06}, "absorbed_light_that_frees_the_carrier_eV": {"HSE06": 0.2, "DD-r²SCAN": 0.26, "HISS": 0.18, "r²SCAN": 0.19}, "no_cross_section": "No usable electron–phonon coupling was obtained."}, "agreement_between_methods": {"the_level_lies": {"in the gap's lower half": "HSE06, DD-r²SCAN, HISS and r²SCAN"}, "the_lower_barrier_on_the_curves_is": {"the hole's": "HSE06, DD-r²SCAN, HISS and r²SCAN"}, "the_electron's_capture_is": {"inverted": "HSE06, DD-r²SCAN, HISS and r²SCAN"}, "the_hole's_capture_is": {"inverted": "HSE06, DD-r²SCAN, HISS and r²SCAN"}, "range_of_λ_among_the_hybrids_as_percent_of_its_mean": 30}, "atoms_in_HSE06": {"orbital_that_takes_the_carrier": "By Löwdin's projections at x = 0.5 and one k-point, which can make like atoms differ, it has 18% on As2 (mostly p), 12% on As3 (mostly p), 6% on Cu1 (mostly d) and 5% on As7 (mostly p), and 22% on the half of the atoms that is furthest from the defect.", "bonds_and_near_distances_that_change_most_Å_from_0_to_-1": ["As2–Zn1 2.514 → 2.474", "As3–Ga1 2.491 → 2.458", "Ga2–As7 2.466 → 2.446", "As7–Zn1 2.484 → 2.464", "Ga1–As8 2.490 → 2.473", "As8–Ga3 2.475 → 2.460"], "columns": "atom | place at x = 0, in Å from the defect's middle | move to x = 1, in Å | moments at x = 0 and 1, in μB | Bader charges likewise", "nearest_atoms": ["Zn1 | -1.38 0.00 1.40 | -0.02 -0.02 0.02 | 0.01 0.04 | 0.58 0.59", "Cu1 | 1.38 0.00 -1.40 | 0.00 -0.01 -0.01 | 0.12 0.30 | 0.20 0.22", "As1 | 0.02 1.35 -2.75 | -0.01 0.00 0.00 | 0.02 0.03 | -0.73 -0.75", "As2 | 0.09 -1.47 -0.02 | -0.03 0.04 0.03 | 0.07 0.30 | -0.57 -0.62", "As3 | 2.75 -1.47 -2.70 | 0.04 0.03 -0.02 | 0.05 0.18 | -0.62 -0.67", "As4 | 2.78 1.33 0.02 | 0.00 -0.01 0.00 | 0.14 0.19 | -0.67 -0.67", "As5 | -2.82 1.38 0.01 | -0.01 0.00 0.01 | 0.00 0.01 | -0.80 -0.81", "As6 | 0.01 1.37 2.85 | -0.01 0.00 0.01 | 0.01 0.02 | -0.79 -0.80", "As7 | -2.79 -1.46 2.81 | -0.02 0.01 0.02 | 0.01 0.05 | -0.76 -0.79", "Ga1 | 4.17 -0.03 -4.16 | 0.03 -0.02 -0.03 | 0.00 0.02 | 0.79 0.80", "Ga2 | -4.22 -0.05 4.24 | -0.01 -0.01 0.01 | 0.00 0.01 | 0.80 0.81", "As8 | 5.62 -1.45 -5.60 | 0.02 0.00 -0.02 | 0.00 0.03 | -0.79 -0.81", "Ga3 | 7.05 -0.03 -7.03 | 0.01 -0.01 -0.01 | 0.00 0.01 | 0.81 0.81"]}, "curves_in_HSE06": {"columns": "x | Q in u½Å | the cell's energy in eV above its own minimum, of Cu_Ga–Zn_Ga(0) | of Cu_Ga–Zn_Ga(-1). Brackets mark a point that the curve leaves out, as one charge's electrons are changing their state there or before it, and a dash one that wasn't obtained.", "points": ["-10.38 | -13.52 | 2.570 | (3.599)", "-7.42 | -9.67 | 1.379 | 2.079", "-4.77 | -6.22 | 0.591 | 1.021", "-2.30 | -3.00 | 0.140 | 0.346", "0.00 | 0.00 | 0.000 | 0.033", "0.25 | 0.33 | 0.002 | 0.018", "0.50 | 0.65 | 0.007 | 0.008", "0.75 | 0.98 | 0.015 | 0.002", "1.00 | 1.30 | 0.026 | 0.000", "3.06 | 3.99 | (0.193) | 0.142", "5.24 | 6.83 | – | 0.600", "7.48 | 9.74 | – | 1.405", "9.77 | 12.73 | – | 2.622"]}, "host_crystal": {"primitive_cell_Å": ["2.8340 -2.8341 0.0000", "-2.8340 0.0000 -2.8340", "2.8340 2.8341 0.0000"], "supercell_matrix": [[3, 6, 3], [3, 0, 3], [3, 0, -3]], "nearest_image_Å": 17, "means_over_directions_in_r²SCAN": {"optical_permittivity": 11.67, "static_permittivity": 13.6, "mean_longitudinal_optical_phonon_meV": 36}, "masses_of_one_band_and_valley_in_HSE06": {"electron": {"density_of_states": 0.061, "harmonic_mean": 0.061}, "hole": {"density_of_states": 0.58, "harmonic_mean": 0.13}}}, "notes_on_the_results": {"notes_with_values_in_HSE06_unless_they_name_another_method": ["In the search for starts Cu_Ga–Zn_Ga(-1) had another spin within 0.1 eV, so its spin is undecided.", "In r²SCAN the search's lowest Cu_Ga–Zn_Ga(-1) had a net spin of 0 μB, but that method's values here are at HSE06's spin.", "In r²SCAN the carrier's orbital reaches across much of the cell, so its values may depend on the cell's size.", "In this host bonds that should be equal can come out slightly unequal. "]}, "run_times": ["HSE06 relaxation and search for lower electronic states in our DFT code, 3 runs (216 atoms): 51 to 93 s each on one H100.", "HSE06 in our DFT code: both charges' relaxations, the points of both curves, and the searches for lower electronic states (216 atoms): 553 s on one H100.", "HSE06 relaxation of the perfect supercell, and band edges in the primitive cell, in our DFT code (216 atoms): 17 s on one H200.", "HSE06 electron–phonon couplings with the band edges in our DFT code (216 atoms): 362 s on one H100.", "DD-r²SCAN in our DFT code: both charges' relaxations, the points of both curves, and the searches for lower electronic states (216 atoms): 745 s on one H100.", "DD-r²SCAN relaxation of the perfect supercell, and band edges in the primitive cell, in our DFT code (216 atoms): 23 s on one H100.", "HISS in our DFT code: both charges' relaxations, the points of both curves, and the searches for lower electronic states (216 atoms): 764 s on one H100.", "HISS relaxation of the perfect supercell, and band edges in the primitive cell, in our DFT code (216 atoms): 28 s on one H200.", "r²SCAN in our DFT code: both charges' relaxations, the points of both curves, and the searches for lower electronic states (216 atoms): 3,673 s on 32 vCPUs (Intel Xeon 6975P-C).", "r²SCAN relaxation of the perfect supercell, and band edges in the primitive cell, in our DFT code (216 atoms): 41 s on 32 vCPUs (AMD EPYC)."]}